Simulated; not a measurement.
{"formula": "GaAlAsP", "space_group": "R3m", "property": "lattice thermal conductivity", "of": {"temperature_K": 600}, "method": {"name": "the phonons' Boltzmann equation with three-phonon, four-phonon and isotope scattering, and wave-like tunnelling between branches, on forces from r²SCAN", "program": "The DFT code, phono3py 4.13 and FourPhonon 1.3, with our own scripts for the force constants", "known_error": "In our test of r²SCAN near 300 K on 44 crystals that are bonded in three dimensions, it lay typically 13% above single crystals' measured values and 50% above polycrystals', and one in ten was off by a factor of 2."}, "notes": ["Ga and Al are ordered here on sites with like surroundings, over which a real sample may mix them at random. The conductivity is the ordered model's. Scattering by disorder is left out, so the disordered alloy's may be several times lower, above all where it mixes unlike masses.", "The conductivity is a mean over directions, for the perfect lattice as it is at 0 K, whether or not that survives to this temperature.", "The force constants were fitted to the forces in 150 randomly displaced supercells, with Born charges found by perturbation theory with r²SCAN.", "The strongest bonds set the cubic forces' share, which says little of a loosely held atom.", "The carriers' medians are weighted by the heat that each mode carries, and that of the free path needn't be the product of the other two. These medians follow whichever modes still carry the heat, so more scattering can raise them.", "Branches are counted from the lowest at each wavevector.", "The phonons' mesh has 3,249 wavevectors, and a listed mode's share of the heat is that of all its equivalent wavevectors together. The modes nearest Γ also stand for the longer waves that the mesh misses, so their shares, and those of the lowest frequencies, depend on the mesh.", "The grains' walls are taken to scatter every phonon. The values by axis within one grain have the bulk crystal's tunnelling.", "Wavevectors q are in the reciprocal axes of the conventional cell.", "The remaining notes are on the crystal's structure and ground state.", "The gap in r²SCAN is typically 20 to 30% too narrow, by our tests."], "values": {"conductivity_W_per_m_K": 22, "conductivity_by_axis_W_per_m_K": {"a": 23, "b": 23, "c": 20}, "isotopically_pure_conductivity_W_per_m_K": 22, "conductivity_in_100_nm_grains_W_per_m_K": 10, "conductivity_by_axis_within_one_100_nm_grain_W_per_m_K": {"a": 11, "b": 11, "c": 9.1}, "frequency_below_which_heat_is_carried_in_100_nm_grains_cm-1": {"50%": 90, "90%": 158}, "percent_of_heat_by_the_lowest_three_branches_in_100_nm_grains": 67, "lattice_thermal_diffusivity_mm2_per_s": 12, "isochoric_heat_capacity_MJ_per_m3_K": 1.85, "heat_carriers": {"median_free_path_nm": 120, "median_speed_km_per_s": 3.2, "median_lifetime_ps": 36, "percent_of_heat_capacity_that_carries_half_the_heat": 1.4}, "frequency_below_which_heat_is_carried_cm-1": {"50%": 66, "90%": 128}, "percent_of_heat_by_frequency_cm-1": {"0 to 20": 5, "20 to 40": 22, "40 to 60": 15, "60 to 80": 19, "80 to 100": 17, "100 to 120": 9, "120 to 140": 5, "140 to 160": 3, "over 160": 5}, "percent_of_heat_by_branch": {"1": 31, "2": 28, "3": 22, "4": 9, "5": 8, "6": 1, "7 to 12": 1}, "modes_that_carry_the_most_heat": [{"branch": 3, "at": "q = (1/19, 0, 0)", "equivalent_wavevectors": 6, "frequency_cm-1": 33, "speed_km_per_s": 6.4, "lifetime_ps": 200, "percent_of_heat": 5.7}, {"branch": 1, "at": "q = (1/19, 0, 0)", "equivalent_wavevectors": 6, "frequency_cm-1": 17, "speed_km_per_s": 3.4, "lifetime_ps": 290, "percent_of_heat": 2.3}, {"branch": 1, "at": "q = (0, 1/19, 1/3)", "equivalent_wavevectors": 6, "frequency_cm-1": 23, "speed_km_per_s": 2.9, "lifetime_ps": 360, "percent_of_heat": 2.0}, {"branch": 3, "at": "q = (0, 1/19, 1/3)", "equivalent_wavevectors": 6, "frequency_cm-1": 48, "speed_km_per_s": 6.0, "lifetime_ps": 81, "percent_of_heat": 2.0}, {"branch": 2, "at": "q = (1/19, 0, 0)", "equivalent_wavevectors": 6, "frequency_cm-1": 19, "speed_km_per_s": 3.6, "lifetime_ps": 210, "percent_of_heat": 2.0}, {"branch": 1, "at": "q = (1/19, 0, 1/3)", "equivalent_wavevectors": 6, "frequency_cm-1": 29, "speed_km_per_s": 3.8, "lifetime_ps": 190, "percent_of_heat": 1.9}, {"branch": 1, "at": "q = (1/19, 1/19, 1/3)", "equivalent_wavevectors": 12, "frequency_cm-1": 37, "speed_km_per_s": 3.6, "lifetime_ps": 130, "percent_of_heat": 1.9}, {"branch": 3, "at": "q = (1/19, 1/19, 1/3)", "equivalent_wavevectors": 12, "frequency_cm-1": 64, "speed_km_per_s": 5.8, "lifetime_ps": 50, "percent_of_heat": 1.8}], "heat_capacity_weighted_anharmonic_linewidth_percent_of_frequency": 1.2, "cubic_forces_at_classical_thermal_displacements_percent_of_harmonic": 21, "four_phonon_percent_of_heat_carrying_phonons_scattering": 15, "tunnelling_percent_of_conductivity": 0}, "structure": {"cell": {"a": 3.937, "c": 19.294}, "sites": [["Ga", "3a", 0, 0, 0], ["Al", "3a", 0, 0, 0.4957], ["As", "3a", 0, 0, 0.8729], ["P", "3a", 0, 0, 0.3728]], "relaxed_in": "r²SCAN", "starting_structure": "a calculated one from the Alexandria database"}, "ground_state": {"method": "r²SCAN", "program": "dft", "energy_above_hull_meV_per_atom": 32, "magnetic_order": "none"}, "notes_on_the_results": {"notes": ["The conductivity would be 19% higher without four-phonon scattering, and 2% lower in the relaxation-time approximation.", "Our own correction for the longest sound waves, which phono3py's mesh samples poorly, gives 9% of the conductivity.", "By the fitted force constants, the lowest optical mode at Γ is 80 cm⁻¹, moving the atoms mostly perpendicular to c, with 38% of its kinetic energy on Ga, 37% on As, 13% on P and 12% on Al; and the lowest mode of the waves that double the cell, at q = (0, 0, 3/2), is 65 cm⁻¹, moving the atoms mostly perpendicular to c, with 51% of its kinetic energy on Ga, 21% on P and 19% on As.", "A separate calculation of its harmonic spectrum, by frozen waves, found no imaginary mode at its own wavevectors."]}, "run_times": {"this_property": ["Drawing of randomly displaced supercells: 1 s on 4 vCPUs (AMD EPYC).", "r²SCAN single point, 18 runs: from 11 s (28 atoms, 20 k-points) to 21 s (32 atoms, 18 k-points) on 16 vCPUs (AMD EPYC), summing to 4.3 min.", "r²SCAN single point, 136 runs: from 8 s (16 atoms, 20 k-points) to 32 s (32 atoms, 12 k-points) on 4 vCPUs (AMD EPYC), summing to 44 min.", "r²SCAN DFPT permittivity and Born charges with their ground state (4 atoms, 196 k-points, 784-point k-mesh for the density and further k-points of its own for the field's response): 27 s on 4 vCPUs (AMD EPYC 9R45).", "phono3py and FourPhonon, phonon Boltzmann transport with three-phonon scattering and randomly sampled four-phonon processes, after a fit of force constants to given forces (4 atoms, 3,249 three-phonon q-points): 3.0 min on 16 vCPUs (AMD EPYC).", "Together these used 4.9 vCPU-hours."]}}